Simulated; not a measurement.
{"formula": "Rb4Co2S5", "space_group": "P-1", "property": "relaxed structure and formation energy", "method": {"name": "r²SCAN+rVV10", "program": "dft"}, "notes": ["The hull is built from a list of measured and predicted phases of these elements, in the same method. Most of those were relaxed by a learned potential and then loosely by DFT, which in a few left the potential's cell as it was.", "In our tests the cohesive energies of 22 transition metals missed by 0.4 eV per atom on average, and a compound carries its elements' errors in proportion.", "A label such as Rb1 counts that element's sites, in the structure's order.", "Our list of phases has no other structure of this formula, so none was compared.", "r²SCAN's large moments can open a gap in a chalcogenide or pnictide of Fe, Co or Ni that is really a metal, as FeSe is, though a real gap may also be over twice as wide.", "r²SCAN+rVV10 can choose the wrong magnetic order, or give one to a crystal that really has none."], "structure": {"cell": {"a": 7.184, "b": 8.51, "c": 10.276, "alpha": 77.14, "beta": 85.94, "gamma": 80.77}, "sites": [["Rb", "2i", 0.043, 0.1175, 0.2441], ["Rb", "2i", 0.2168, 0.5727, 0.3682], ["Rb", "2i", 0.4111, 0.7888, 0.9928], ["Rb", "2i", 0.4179, 0.8269, 0.5873], ["Co", "2i", 0.0899, 0.4182, 0.9058], ["Co", "2i", 0.2716, 0.227, 0.7116], ["S", "2i", 0.0935, 0.1621, 0.9], ["S", "2i", 0.1418, 0.1921, 0.5377], ["S", "2i", 0.2058, 0.4536, 0.0892], ["S", "2i", 0.2625, 0.4937, 0.7198], ["S", "2i", 0.4475, 0.9096, 0.2617]], "relaxed_in": "r²SCAN+rVV10", "before_relaxation": {"source": "a guess, made by putting other elements into another crystal's structure, and relaxing or resizing it with learned potentials", "space_group": "P-1", "cell": {"a": 7.55, "b": 8.475, "c": 10.406, "alpha": 77.76, "beta": 84.24, "gamma": 80.28}, "sites": [["Rb", "2i", 0.0599, 0.1083, 0.2525], ["Rb", "2i", 0.2038, 0.5732, 0.3702], ["Rb", "2i", 0.4111, 0.7901, 0.9868], ["Rb", "2i", 0.4255, 0.8273, 0.5892], ["Co", "2i", 0.0893, 0.4155, 0.9029], ["Co", "2i", 0.2674, 0.2352, 0.7178], ["S", "2i", 0.1011, 0.154, 0.9003], ["S", "2i", 0.1563, 0.1882, 0.5452], ["S", "2i", 0.198, 0.4572, 0.0838], ["S", "2i", 0.2439, 0.5031, 0.7149], ["S", "2i", 0.4584, 0.8948, 0.2641]]}}, "values": {"formation_energy_eV_per_atom": -0.975, "energy_above_hull_meV_per_atom": 12, "cohesive_energy_eV_per_atom": 3.58, "band_gap_eV": 0.36, "gap_is_direct": false, "least_direct_gap_eV": 0.38, "density_g_per_cm3": 3.41, "volume_Å3_per_atom": 27.46, "magnetic_order": "antiferromagnetic", "kind_of_order_is_decided_in_this_method": true, "net_moment_μB_per_formula_unit": 0.0, "dimensions_of_bonding": 3, "is_polar": false, "nearest_neighbours_Å": {"Co–S": 2.16, "Rb–S": 3.14}, "neighbours": {"Rb1": "7 S at 3.14 to 3.74 Å and 1 Rb at 3.64 Å", "Rb2": "8 S at 3.23 to 3.78 Å and 2 Co at 3.68 and 3.71 Å", "Rb3": "8 S at 3.20 to 4.00 Å and 2 Co at 3.84 and 3.89 Å [1 more S at 4.44 Å]", "Rb4": "5 S at 3.20 to 3.36 Å", "Co1": "4 S (1 at 2.19, 1 at 2.21 and 2 at 2.23 Å) and 1 Co at 2.76 Å [CoS₄ tetrahedron, angles 99 to 116°]", "Co2": "4 S at 2.16 to 2.28 Å [CoS₄ tetrahedron, angles 96 to 114°]", "S1 and S4": "2 Co at 2.19 to 2.28 Å (82 to 83° apart) and 6 Rb at 3.20 to 4.00 Å", "S2 and S5": "1 Co at 2.16 to 2.17 Å and 6 Rb at 3.14 to 3.47 Å", "S3": "2 Co at 2.21 and 2.23 Å (77° apart) and 4 Rb (1 at 3.26, 1 at 3.30 and 2 at 3.34 Å)"}, "shortest_distances_of_other_pairs_Å": {"Rb–Rb": 3.43}, "lowest_mixture_of_other_formulas": [{"formula": "Rb2CoS2", "space_group": "Ibam", "share_of_atoms": 0.568, "formation_energy_eV_per_atom": -1.043, "structure_is_from": "the Materials Project"}, {"formula": "Rb2S3", "space_group": "Cmc2_1", "share_of_atoms": 0.227, "formation_energy_eV_per_atom": -0.976, "structure_is_from": "the Materials Project"}, {"formula": "Rb2Co3S4", "space_group": "Ibam", "share_of_atoms": 0.204, "formation_energy_eV_per_atom": -0.841, "structure_is_from": "the Materials Project"}], "energy_above_that_mixture_meV_per_atom": 12}, "notes_on_the_results": {"notes": ["DFT reaches this structure both by itself and after a learned potential has taken the relaxation's first steps. No distortion of lower symmetry was looked for, except any that an order of spins or orbitals brings, so the crystal may be unstable against one.", "Through its 4 S, Co1 shares edges with 2 Co. Through its 4 S, Co2 shares an edge with 1 Co. That count leaves out Rb.", "The formation energy is relative to bcc Rb, ferromagnetic fcc Co (lower in r²SCAN+rVV10 than its usual form) and orthorhombic S₈.", "The band gap is indirect, from the zone-boundary point k = (0, 0.5, 0) to a point near k = (0.21, 0.52, 0.32). At their nearest, the two edges' k-points lie 0.26 Å⁻¹ apart. The least direct gap lies at a point near k = (0.11, 0.52, 0.22). Here k is in the reciprocal axes of the conventional cell."], "on_the_method": {"known_error": "On compounds with a large volume per atom in our tests, it missed measured formation enthalpies by 0.06 eV per atom and volumes by 1.7% on average. Its competing phases and elements may have used any of our builds. Put on one zero, their energies agreed within 0.13 meV per atom in nine of ten, but about one magnetic run in fifty ended in another state."}}, "run_times": {"relaxation_and_ground_state": ["The learned potential PET-OMat, first guess at the structure, which DFT may not use (22 atoms): 8 s on 4 vCPUs (AMD EPYC).", "r²SCAN+rVV10 single point, 103 runs: from 6 s (22 atoms, 24 k-points, light settings) to 2.1 min (44 atoms, 36 k-points, spin-polarised) on 16 vCPUs, summing to 58 min.", "r²SCAN+rVV10 relaxation, 16 runs: from 18 s (22 atoms, 36 k-points, 2 steps) to 2.5 min (44 atoms, 18 k-points, spin-polarised, 8 steps) on 16 vCPUs (Intel Xeon), summing to 20 min.", "r²SCAN+rVV10 single point with band energies, 3 runs (22 atoms, 72 k-points, spin-polarised): from 87 s (bands at 146 k-points) to 4.6 min (bands at 98 k-points) on 16 vCPUs, summing to 7.6 min.", "Together these used 23 vCPU-hours."]}}